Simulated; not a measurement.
{"formula": "ErYCl3", "space_group": "C2/m", "property": "refractive index and optical absorption", "method": {"name": "r²SCAN+rVV10 by independent particles, moved to HSE06's gap, without excitons, local fields, phonons or spin–orbit coupling", "program": "our DFT code", "known_error": "We have no test with 4f electrons held in the core, and in our tests on 54 other crystals with direct gaps over 1.2 eV, it missed the refractive index measured below the gap by 3% on average."}, "notes": ["The 4f electrons of Er are held in the core, so every transition from or to them is missing, and the real crystal can absorb light below these onsets.", "The onsets share the error of HSE06's gap. In our tests on six semiconductors with 4f electrons in the core, HSE06's gap was narrower than the measured one, mostly an edge of absorption, by 0.35 eV on average and by up to 0.6.", "Coordinates of k are in the reciprocal axes of the conventional cell.", "The remaining notes are on the crystal's structure and ground state.", "Er is calculated as trivalent, with its 4f electrons held in the core, so their moment and levels are left out. Its PAW file is pslibrary's, regenerated with an added f projector that was set by agreement with VASP."], "caution": "The crystal's structure or ground state is in some doubt; see the notes after the results.", "structure": {"cell": {"a": 14.987, "b": 3.793, "c": 9.964, "beta": 117.96}, "sites": [["Er", "4i", 0.1372, 0, 0.2926], ["Y", "4i", 0.4114, 0, 0.0521], ["Cl", "4i", 0.0462, 0, 0.7273], ["Cl", "4i", 0.2305, 0, 0.1197], ["Cl", "4i", 0.3404, 0, 0.4894]], "relaxed_in": "r²SCAN+rVV10", "starting_structure": "a calculated one from the Alexandria database"}, "values": {"refractive_index_at_long_wavelengths": 2.69, "electronic_permittivity": 7.24, "refractive_index_at_589_nm": 2.23, "refractive_index_at_589_nm_by_polarisation": {"along b": 2.45, "along a": 1.7, "perpendicular to the ab plane": 2.66}, "birefringence_at_long_wavelengths": 0.146, "birefringence_at_589_nm": 0.952, "abbe_number": null, "onset_of_direct_absorption_at_1_per_μm_eV": 1.38, "onset_above_band_gap_eV": 0.11, "onset_of_direct_absorption_at_10_per_μm_eV": 1.52, "direct_absorption_at_589_nm_per_μm": 32, "efficiency_of_an_ideal_solar_cell_0.5_μm_thick_by_direct_absorption_percent": 30.1}, "ground_state": {"method": "r²SCAN+rVV10", "program": "our DFT code", "energy_above_hull_meV_per_atom": 2, "magnetic_order_without_4f_moments": "none"}, "notes_on_the_results": {"notes": ["Every transition is moved up by 0.35 eV, which makes the least direct gap 1.38 eV, as in HSE06. The band gap in HSE06 is 1.27 eV, and without phonons nothing is absorbed between the two.", "The transition across r²SCAN+rVV10's least direct gap, at a point near k = (0, 0.36, 0), is weak: its Kane energy 2|p|²/m is 0.05 eV, as a mean over polarisations. The first transition at that point whose mean Kane energy is 1 eV or more lies 2.89 eV higher.", "The polarisations' onsets lie close together: their spread, from where one reaches 1 per μm to where all do, is 0.06 eV.", "Up to 8 eV, the mean ε₂, smoothed by 0.1 eV, has 5 peaks, of which the lowest in energy and the most prominent are 8.5 at 1.7 eV, 6.8 at 2.4 eV, 3.8 at 3.4 eV and 2.8 at 5.6 eV.", "Light of 589 nm lies above the direct gap, so the index there is the real part of a complex one, which we haven't tested and which can change fast with the wavelength. The mean index doesn't rise from 656 nm to 486, where it is 2.70 and 2.12, so it has no Abbe number.", "Sunlight (AM1.5G) offers 36.7 mA/cm² above the band gap of 1.27 eV, of which a film 500 nm thick on a mirror, with no reflection at its front, absorbs 33.5 by direct transitions. With only the radiative loss of a perfect absorber with that gap, a film's efficiency would be 30.1%.", "The remaining notes are on the crystal's structure and ground state.", "The crystal's strongest bonds, judged by their lengths, formed layers before its relaxation, and now form a three-dimensional network.", "At its size, the gap in r²SCAN+rVV10 is typically 20 to 40% too narrow, by our tests, and can be under half the real one."]}, "run_times": {"this_property": ["Our DFT code, HSE06 single point with band energies (10 atoms, 81 k-points, bands at 11 k-points): 7.9 min on 16 vCPUs (Intel Xeon).", "Our DFT code, r²SCAN+rVV10 single point with independent-particle optics (10 atoms, 144 k-points, 109 bands, k·p interpolation between the k-points): 61 s on 4 vCPUs (Intel Xeon).", "Our DFT code, r²SCAN+rVV10 single point with independent-particle optics (10 atoms, 144 k-points, 1 k-point for the optics, 36 empty bands): 34 s on 4 vCPUs (Intel Xeon).", "Together these used 2.2 vCPU-hours."]}}